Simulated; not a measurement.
{"material": "amorphous SiO₂/largely crystalline HfO₂ with an oxide layer of 50% La and 50% Th", "family": "dipole layers between amorphous silica and largely crystalline hafnia", "design": {"dopant": "Th", "codopant": "La", "share": 50}, "added_cations_1e14_per_cm2": {"La": 3.63, "Th": 3.63}, "method": "Learned potentials made this structure. NEP89 quenched the two films, and PET-MAD relaxed them, and then, with every mass set to 25 u, melted the middle of the stack at 5000 K, held it at 3200 K for 4.5 ps, cooled it to 1400 K in 9 ps and then to 100 K, and relaxed it. r²SCAN at 500 eV (PAW, Γ point, dipole correction) then relaxed it for up to 12 steps, towards 0.12 eV/Å. Atoms tagged 0 stayed where the potentials put them, and those tagged 2 moved as one body. The undoped stacks' and crystalline oxides' values were calculated beforehand in the DFT code, with the same PAW files. A threshold shift is the vacuum step of a blank, which is the same stack with a layer of HfO₂, less this stack's.", "check_against_measurements": "This method missed its check: for six elements, differences between mean shifts were 0.32 V off, where 0.25 was allowed and predicting no change gives 0.44. That supports a large change's direction, and not its size. The other quantities are unchecked. No measured shift was compared for Th.", "limits": "There is no silicon channel, gate metal or fixed charge, and the layer was put at the interface by hand. The potentials have no explicit long-range electrostatics. PET-MAD's energies favour large dipoles more than r²SCAN's do, so it probably exaggerates differences between layers. The slab's free faces can set its gap. The melt's height is fixed by an assumed volume for each oxide, which the added thickness mostly repeats.", "note": "This is one small glass. Its step scatters from glass to glass by 0.6 to 1.2 V, depending on the layer, so only the mean of many is a prediction. A state's shares are as the DFT code divides it among the atoms, and another division would give other shares.", "zero_of_the_shifts": "The blank only adds HfO₂ to HfO₂, which should shift nothing, yet its vacuum step lies 0.26 ± 0.05 V from that of the stack with no layer, for an unknown cause. So the zero of these shifts is unsure by about that much, and those from the blank were mostly more negative than the measured ones.", "threshold_shift_of_all_cells_V": {"mean": -0.472, "standard_error": 0.069, "cells": 128, "mean_from_the_stack_with_no_layer": -0.207}, "r2SCAN": {"vacuum_step_hafnia_less_silica_eV": -1.16, "slab_gap_eV": 3.926, "highest_filled_state_shares": {"O": 0.92, "Si": 0.0, "Hf": 0.08, "La": 0.0, "Th": 0.0}, "lowest_empty_state_shares": {"O": 0.07, "Si": 0.0, "Hf": 0.02, "La": 0.91, "Th": 0.0}, "threshold_shift_V": 0.393, "largest_force_left_eV_per_angstrom": 0.079, "dopants": {"La": {"effective_coordination_number": 5.71, "oxygen_bond_angstrom": 2.477, "share_of_its_oxygens_on_Si": 0.33, "share_of_its_oxygens_on_Hf": 0.62}, "Th": {"effective_coordination_number": 6.55, "oxygen_bond_angstrom": 2.391, "share_of_its_oxygens_on_Si": 0.48, "share_of_its_oxygens_on_Hf": 0.48}}, "Si_O_Si_bridges": 41, "oxygens_on_one_Si": 14, "O_O_bonds": 0}, "structure_from_the_learned_potentials": {"cell_angstrom": [10.5, 10.5, 30.0], "elements": "O Si Si O O Si Si O O Si O O O O O O Si Si O O O O O Si O O O O O Si O O Si Si Si O O O O O Si O Si O O Si O Si O O O O O O Si Si Si O Si O Si O O O O O Si Si Si O O O O O Hf O O O O O Hf O Hf O Hf O O O O Hf O O O O O Hf O Hf Hf O Hf O O Hf Hf O O O O Hf O O Hf O O Hf Hf O Hf Hf O Hf Hf O O O Hf O O O O Hf O Hf O O Hf Hf O O O O O O O O La O O O O Th O Th La O O O O La O Th La O O Th", "tags": "1000100101101101111100110000111110100111001011001001100111001011001001112222122121212212112222211222212112121122122112121111112121122112221111111111111111111111111111", "positions_angstrom": [[3.296, 1.583, 10.083], [0.858, 0.258, 6.882], [0.683, 7.931, 6.534], [0.767, 7.976, 8.164], [7.056, 2.595, 13.395], [5.648, 7.048, 6.789], [1.409, 3.101, 6.947], [5.115, 5.757, 13.165], [6.904, 7.275, 5.736], [3.779, 0.892, 11.455], [0.921, 8.137, 12.44], [8.52, 2.298, 8.41], [4.489, 9.992, 11.2], [4.091, 1.429, 14.866], [2.857, 6.079, 8.254], [3.4, 7.942, 12.528], [1.774, 5.161, 15.745], [6.591, 1.632, 12.221], [9.488, 6.681, 11.58], [2.179, 8.963, 10.25], [10.346, 3.455, 6.689], [1.143, 9.414, 6.0], [2.504, 0.736, 12.454], [9.913, 8.268, 11.791], [4.306, 6.373, 6.133], [8.108, 4.556, 7.188], [7.948, 8.412, 7.821], [8.141, 2.042, 5.936], [6.681, 0.002, 12.392], [8.036, 2.948, 9.872], [7.26, 0.626, 15.517], [2.073, 6.454, 10.735], [5.635, 6.378, 11.745], [8.178, 8.204, 6.2], [5.992, 9.425, 11.363], [1.36, 10.481, 8.405], [1.685, 6.778, 6.006], [4.934, 1.933, 12.086], [6.571, 9.43, 9.849], [2.764, 3.965, 16.352], [8.206, 0.493, 6.49], [6.148, 6.028, 7.937], [8.048, 7.896, 17.573], [6.993, 0.261, 7.585], [5.304, 1.313, 17.173], [2.216, 7.893, 11.476], [1.627, 2.932, 8.534], [8.802, 3.104, 7.013], [10.126, 9.042, 10.316], [5.395, 8.51, 7.518], [6.852, 3.969, 9.439], [8.992, 4.001, 10.795], [4.655, 6.218, 10.44], [9.749, 0.4, 7.004], [2.838, 5.842, 6.66], [2.249, 2.817, 9.999], [8.526, 5.619, 10.87], [7.049, 5.61, 11.518], [6.639, 9.308, 8.253], [1.596, 1.596, 6.314], [1.377, 1.932, 12.708], [2.412, 4.269, 6.374], [6.098, 7.932, 11.932], [7.426, 1.829, 10.83], [9.667, 7.594, 6.011], [8.064, 9.692, 5.495], [3.205, 5.738, 9.835], [0.899, 9.18, 9.255], [7.376, 5.182, 8.505], [8.426, 6.081, 9.32], [9.058, 9.011, 12.906], [3.116, 4.167, 10.203], [4.687, 6.556, 22.693], [4.357, 8.305, 24.504], [3.208, 10.056, 24.078], [7.165, 4.806, 24.458], [5.508, 4.484, 15.692], [9.61, 8.308, 24.501], [7.208, 10.059, 22.499], [0.899, 1.356, 20.692], [0.544, 1.306, 22.972], [2.572, 5.584, 14.391], [5.801, 4.805, 22.98], [3.785, 9.619, 16.676], [3.211, 3.055, 24.076], [1.913, 4.811, 24.454], [3.392, 2.498, 18.918], [7.214, 6.55, 22.497], [5.913, 4.767, 20.887], [4.929, 1.17, 19.191], [4.684, 3.056, 22.685], [4.683, 10.058, 22.694], [9.935, 6.559, 22.689], [1.912, 1.306, 24.444], [9.609, 4.811, 24.505], [1.774, 10.012, 20.36], [7.919, 8.032, 19.196], [8.464, 6.556, 24.081], [5.799, 1.308, 22.983], [9.607, 1.302, 24.5], [8.462, 3.057, 24.087], [5.416, 6.63, 18.933], [1.959, 3.06, 22.492], [1.899, 3.22, 20.166], [1.62, 6.489, 20.211], [7.214, 3.056, 22.5], [0.303, 6.621, 18.687], [9.935, 3.06, 22.696], [1.088, 10.219, 18.427], [9.906, 1.062, 18.842], [9.928, 10.056, 22.683], [7.168, 8.305, 24.45], [7.268, 1.879, 17.084], [1.959, 10.053, 22.491], [1.963, 6.555, 22.492], [7.298, 3.324, 20.391], [4.576, 8.272, 18.03], [4.353, 1.31, 24.504], [0.925, 8.299, 17.476], [3.211, 6.555, 24.079], [0.821, 2.901, 18.494], [5.276, 10.488, 15.522], [6.822, 6.557, 20.335], [0.892, 8.276, 20.899], [2.905, 5.014, 19.679], [8.94, 2.773, 19.385], [0.55, 4.81, 22.977], [1.213, 9.209, 15.679], [1.916, 8.308, 24.449], [8.198, 5.144, 19.818], [9.312, 10.23, 20.207], [8.462, 10.055, 24.08], [7.165, 1.31, 24.459], [7.368, 9.887, 20.219], [0.273, 4.555, 15.836], [4.355, 4.802, 24.499], [0.548, 8.309, 22.973], [5.797, 8.307, 22.98], [6.182, 8.355, 20.984], [6.223, 3.005, 18.718], [4.412, 6.914, 16.484], [8.302, 3.492, 16.529], [2.658, 8.013, 18.89], [6.714, 8.443, 16.8], [0.048, 1.461, 13.501], [7.898, 0.589, 18.407], [9.038, 3.702, 14.263], [0.632, 4.766, 20.793], [9.432, 8.614, 17.053], [1.154, 2.572, 11.189], [8.103, 5.652, 14.262], [4.219, 3.651, 14.106], [6.307, 1.309, 20.74], [9.606, 4.677, 18.03], [4.521, 4.635, 17.958], [8.085, 6.319, 17.146], [2.103, 3.054, 13.615], [5.148, 8.741, 14.523], [10.147, 1.192, 16.745], [1.997, 1.585, 16.688], [5.662, 9.781, 18.909], [6.439, 6.569, 15.149], [9.527, 10.165, 14.846], [3.552, 0.144, 20.175], [1.692, 6.658, 16.458], [3.032, 7.932, 14.709]]}, "structure_after_r2SCAN": {"cell_angstrom": [10.5, 10.5, 30.0], "elements": "O Si Si O O Si Si O O Si O O O O O O Si Si O O O O O Si O O O O O Si O O Si Si Si O O O O O Si O Si O O Si O Si O O O O O O Si Si Si O Si O Si O O O O O Si Si Si O O O O O Hf O O O O O Hf O Hf O Hf O O O O Hf O O O O O Hf O Hf Hf O Hf O O Hf Hf O O O O Hf O O Hf O O Hf Hf O Hf Hf O Hf Hf O O O Hf O O O O Hf O Hf O O Hf Hf O O O O O O O O La O O O O Th O Th La O O O O La O Th La O O Th", "tags": "1000100101101101111100110000111110100111001011001001100111001011001001112222122121212212112222211222212112121122122112121111112121122112221111111111111111111111111111", "positions_angstrom": [[3.328, 1.525, 9.906], [0.858, 0.258, 6.882], [0.683, 7.931, 6.534], [0.767, 7.976, 8.164], [6.981, 2.627, 13.254], [5.648, 7.048, 6.789], [1.409, 3.101, 6.947], [5.307, 5.862, 13.145], [6.904, 7.275, 5.736], [3.847, 0.808, 11.246], [0.964, 8.152, 12.393], [8.52, 2.298, 8.41], [4.592, 9.937, 10.982], [4.621, 1.313, 14.74], [2.857, 6.079, 8.254], [3.519, 7.982, 12.393], [2.231, 4.966, 15.501], [6.599, 1.603, 12.104], [9.644, 6.616, 11.462], [2.203, 8.927, 10.199], [10.346, 3.455, 6.689], [1.143, 9.414, 6.0], [2.62, 0.583, 12.274], [9.956, 8.203, 11.731], [4.306, 6.373, 6.133], [8.108, 4.556, 7.188], [7.948, 8.412, 7.821], [8.141, 2.042, 5.936], [6.674, -0.007, 12.388], [8.05, 2.946, 9.848], [7.92, 0.513, 15.192], [2.152, 6.409, 10.75], [5.746, 6.39, 11.671], [8.178, 8.204, 6.2], [6.086, 9.416, 11.291], [1.36, 10.481, 8.405], [1.685, 6.778, 6.006], [4.97, 1.892, 11.861], [6.744, 9.486, 9.828], [3.306, 3.854, 16.138], [8.206, 0.493, 6.49], [6.148, 6.028, 7.937], [8.658, 7.678, 17.354], [6.993, 0.261, 7.585], [6.1, 0.995, 16.942], [2.263, 7.882, 11.44], [1.627, 2.932, 8.534], [8.802, 3.104, 7.013], [10.135, 9.06, 10.308], [5.395, 8.51, 7.518], [6.852, 3.969, 9.439], [9.047, 3.952, 10.754], [4.735, 6.206, 10.401], [9.749, 0.4, 7.004], [2.838, 5.842, 6.66], [2.361, 2.824, 9.95], [8.62, 5.576, 10.835], [7.142, 5.586, 11.475], [6.639, 9.308, 8.253], [1.596, 1.596, 6.314], [1.612, 1.812, 12.706], [2.412, 4.269, 6.374], [6.242, 7.919, 11.771], [7.496, 1.771, 10.77], [9.667, 7.594, 6.011], [8.064, 9.692, 5.495], [3.275, 5.731, 9.812], [0.899, 9.18, 9.255], [7.376, 5.182, 8.505], [8.463, 6.051, 9.292], [9.035, 8.838, 12.857], [3.277, 4.142, 10.089], [5.351, 6.283, 22.449], [5.021, 8.032, 24.26], [3.872, 9.783, 23.834], [7.83, 4.533, 24.214], [6.046, 4.36, 15.42], [10.274, 8.036, 24.257], [7.872, 9.786, 22.254], [1.51, 1.108, 20.455], [1.209, 1.033, 22.727], [2.935, 5.344, 14.097], [6.465, 4.532, 22.735], [4.454, 9.431, 16.452], [3.875, 2.782, 23.831], [2.578, 4.538, 24.21], [4.034, 2.284, 18.591], [7.878, 6.277, 22.252], [6.527, 4.498, 20.634], [5.577, 0.947, 18.917], [5.348, 2.783, 22.441], [5.347, 9.786, 22.449], [10.6, 6.286, 22.444], [2.576, 1.033, 24.2], [10.273, 4.538, 24.26], [2.433, 9.768, 20.112], [8.539, 7.772, 18.974], [9.128, 6.283, 23.837], [6.463, 1.035, 22.739], [10.271, 1.029, 24.255], [9.127, 2.784, 23.842], [6.042, 6.403, 18.669], [2.623, 2.787, 22.248], [2.548, 2.951, 19.875], [2.222, 6.223, 19.968], [7.879, 2.784, 22.256], [0.908, 6.384, 18.461], [10.599, 2.787, 22.452], [1.663, 10.016, 18.2], [10.502, 0.759, 18.679], [10.593, 9.783, 22.439], [7.832, 8.033, 24.206], [8.064, 1.568, 16.913], [2.623, 9.78, 22.247], [2.627, 6.282, 22.247], [7.903, 3.062, 20.142], [5.174, 8.081, 17.804], [5.018, 1.038, 24.26], [1.512, 8.101, 17.278], [3.875, 6.282, 23.835], [1.413, 2.65, 18.252], [5.889, 10.375, 15.242], [7.429, 6.292, 20.081], [1.549, 8.021, 20.664], [3.508, 4.775, 19.391], [9.447, 2.477, 18.994], [1.214, 4.537, 22.733], [1.821, 9.039, 15.503], [2.58, 8.035, 24.204], [8.819, 4.869, 19.601], [9.928, 9.956, 20.056], [9.126, 9.782, 23.836], [7.829, 1.037, 24.215], [7.98, 9.62, 20.013], [0.762, 4.304, 15.643], [5.02, 4.529, 24.254], [1.213, 8.037, 22.729], [6.461, 8.034, 22.735], [6.796, 8.068, 20.75], [6.836, 2.736, 18.478], [4.99, 6.712, 16.249], [8.772, 3.348, 16.321], [3.264, 7.842, 18.661], [7.35, 8.255, 16.563], [0.206, 1.322, 13.322], [8.499, 0.186, 18.241], [9.281, 3.424, 14.072], [1.279, 4.488, 20.55], [10.037, 8.407, 16.849], [1.432, 2.674, 11.292], [8.611, 5.454, 13.941], [4.647, 3.538, 13.963], [6.93, 1.059, 20.507], [10.18, 4.452, 17.782], [5.164, 4.402, 17.716], [8.701, 6.117, 16.89], [2.39, 2.619, 13.865], [5.715, 8.571, 14.325], [10.444, 1.004, 16.573], [2.439, 1.52, 16.324], [6.22, 9.519, 18.75], [6.998, 6.446, 14.929], [10.044, 9.881, 14.677], [4.158, 0.027, 19.971], [2.208, 6.456, 16.21], [3.625, 7.711, 14.575]]}, "run_times": ["melt and quench of 2 cells with the learned potential PET-MAD, 64 runs (166 atoms): 2,621 to 6,286 s each on 4 vCPUs (AMD EPYC, Intel Xeon).", "r²SCAN relaxation, 128 runs (166 atoms): 142 to 2,035 s each on 16 vCPUs (AMD EPYC, Intel Xeon).", "HSE06 single point, 4 runs (166 atoms): 445 to 639 s each on 16 vCPUs (AMD EPYC)."]}